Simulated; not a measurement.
{"formula": "Ti2CrRh", "space_group": "P4/mmm", "property": "electric field gradients and quadrupole couplings", "method": {"name": "r²SCAN", "program": "dft", "known_error": "In our tests on 74 crystals, none a known magnet or with a U, 83 quadrupole couplings lay typically 10% from the measured ones, but small ones can be far off, and in four salts with nearly degenerate d orbitals Fe's Mössbauer splittings were mostly 1.6 to 3 times too large."}, "notes": ["The gradients are for atoms at rest. Vzz is the tensor's principal value of largest size. A coupling is the size of eQVzz/h, for the isotope's tabulated quadrupole moment Q (Stone, IAEA, INDC(NDS)-0833, 2021).", "The gradients are those of the magnetic state, whose order, uneven filling of the orbitals or slight distortion can give a site a gradient or an asymmetry that the structure's symmetry forbids. Where it makes a site's atoms differ, the largest is given. An NQR line leaves out the hyperfine field of that order, which would split it.", "The remaining notes are on the crystal's structure and ground state.", "r²SCAN puts the magnetic metals Cr, Fe and Co too low in energy beside many of their compounds, so one that has been made can seem unstable, most of all where that element is among its competing phases.", "r²SCAN can give a metal moments that are too large, or that the real one lacks, and can choose the wrong order."], "caution": "Some of these results are doubtful; see the notes after them.", "structure": {"cell": {"a": 4.362, "c": 3.029}, "sites": [["Ti", "2e", 0, 0.5, 0.5], ["Cr", "1a", 0, 0, 0], ["Rh", "1c", 0.5, 0.5, 0]], "relaxed_in": "r²SCAN", "starting_structure": "a calculated one from the Alexandria database"}, "values": {"sites": {"Ti": {"Vzz_1e21_V_per_m2": -0.3, "asymmetry": 0.06, "Vzz_axis": "at right angles to c", "isotope": "49Ti", "quadrupole_coupling_size_MHz": 1.77, "highest_NQR_line_MHz": 0.38}, "Cr": {"Vzz_1e21_V_per_m2": -2.85, "asymmetry": 0.0, "isotope": "53Cr", "quadrupole_coupling_size_MHz": 10.3, "highest_NQR_line_MHz": 5.17}, "Rh": {"Vzz_1e21_V_per_m2": 7.89, "asymmetry": 0.0}}}, "ground_state": {"method": "r²SCAN", "program": "dft", "energy_above_hull_meV_per_atom": 65, "magnetic_order": "ferromagnetic"}, "notes_on_the_results": {"notes": ["At Ti, a coarser mesh of k-points changes the gradient by 7%.", "Among the atoms of Ti, Vzz lies along 2 different directions.", "At Cr and Rh, a coarser mesh of k-points may change the gradient by up to a quarter, or by 0.04 × 10²¹ V/m² where it is small.", "The remaining notes are on the crystal's structure and ground state.", "Another structure of this formula, one from OQMD in space group P4/mmm too but with its atoms arranged differently, lies 34 meV per atom below the crystal."]}, "run_times": {"this_property": ["r²SCAN single point with electric field gradients, 2 runs (4 atoms, spin-polarised): 46 s (6,422 k-points) and 96 s (16,848 k-points) on 16 vCPUs (Intel Xeon)."]}}